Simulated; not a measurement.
{"formula": "LaMg3Ge2", "space_group": "C2/m", "property": "optical response and colour of a metal", "method": {"name": "r²SCAN", "program": "dft", "known_error": "In our tests on 21 metals, its reflectance near 633 nm missed the measured one by 4 percentage points in the median, but by 19 to 28 in copper, TiN and AuAl₂, and in an earlier test by 38 in VN."}, "notes": ["The spectrum is that of independent particles, without local fields or spin–orbit coupling. The free electrons' damping isn't calculated, but taken as 0.1 eV. The transitions between bands are smeared by 0.1 eV, and their lifetimes, which would smooth peaks and dips, are left out.", "A reflectance is a flat surface's at normal incidence, and the colour is that of its mirror reflection in daylight. They and ε are means over polarisations. The film is free-standing and has that mean ε, and the sunlight is AM1.5G. The sphere is far smaller than the wavelength, and a value for a range is a mean over photon energy. The dip is the lowest clear local minimum from 390 to 750 nm, and its place is only rough.", "r²SCAN misplaces the f levels of La, so the transitions from or to them are unreliable.", "The lowest plasmon is taken as the first energy at which ε₁ rises through zero with an ε₂ under 2, or under 5 if that zero is sharp. The strongest peak of energy loss can lie far higher. Over 8 eV ε₁ often grazes zero, so the plasmon can be many eV wide, and another zero could have counted. Its energy hasn't been tested against measurement."], "values": {"unscreened_plasma_energy_of_free_electrons_eV": 2.85, "least_unscreened_plasma_energy_over_polarisations_eV": 2.41, "polarisation_of_plasmon_and_onset": "in the direction in which the crystal conducts best", "lowest_plasmon_eV": 13.21, "interband_onset_eV": null, "reflectance_percent": {"450 nm": 55, "550 nm": 51, "633 nm": 50, "650 nm": 49}, "permittivity_at_633_nm": {"ε1": 5.3, "ε2": 20}, "dip_in_reflectance": {"wavelength_nm": 650, "reflectance_percent": 49}, "interband_ε2": {"0.5 eV": 66, "0.75 eV": 42, "1 eV": 26, "1.25 eV": 18, "1.5 eV": 19, "2 eV": 20, "3 eV": 20, "5 eV": 6.6}, "colour_CIELAB": {"L*": 77, "a*": 1, "b*": -4, "C*": 4}, "sunlight_absorbed_by_an_opaque_piece_percent": 44, "daylight_through_a_10_nm_film_percent": 22, "width_of_hyperbolic_range_eV": 0.0, "absorption_of_a_small_sphere_in_water_um2_per_um3": {"400 to 700 nm": 12, "700 to 1350 nm": 5.3}, "mean_interband_ε2_from_800_to_2500_nm": 31}, "structure": {"cell": {"a": 16.605, "b": 4.393, "c": 8.331, "beta": 117.43}, "sites": [["La", "4i", 0.1457, 0, 0.0623], ["Mg", "4i", 0.0492, 0, 0.3776], ["Mg", "4i", 0.3133, 0, 0.5511], ["Mg", "4i", 0.4015, 0, 0.3095], ["Ge", "4i", 0.204, 0, 0.7182], ["Ge", "4i", 0.4845, 0, 0.8362]], "relaxed_in": "r²SCAN", "starting_structure": "a calculated one from the Alexandria database"}, "ground_state": {"method": "r²SCAN", "program": "dft", "energy_above_hull_meV_per_atom": 86, "magnetic_order": "none"}, "notes_on_the_results": {"notes": ["The free electrons' plasma energy is 2.85 eV (3.3 at 9° from c, 2.8 along b and 2.4 nearly perpendicular to the bc plane). The plasmon is given for light polarised in the direction in which the crystal conducts best. That polarisation's ε₁ first rises through zero at 1.85 eV, but with an ε₂ of 12 that is too damped to count as a plasmon. The lowest zero that is sharp, or has little loss, is the plasmon at 13.21 eV.", "For light polarised in the direction in which the crystal conducts best, the ε₂ of the transitions between bands is already over 1 at 0.3 eV, the lowest energy that is looked at, so no onset is given. A clear window, in which it stays under 1 just above the plasmon, is looked for only where the plasmon lies under 5 eV.", "At 633 nm, depending on the polarisation, the reflectance runs from 46 to 55%, a contrast of 9 points.", "The absorption of a small sphere of it in water has no strong, clear peak between 0.5 and 5 eV, but rises to 76 μm² per μm³ by 5 eV. The sphere's plasmon needs ε₁ near −3.5 and a small ε₂.", "From 0.45 eV to 1.90 eV, ε₁ is negative for one polarisation and positive for another, and that is the widest of several such stretches. But to count as hyperbolic it has to be larger in size than ε₂ in both, and no such range is 0.05 eV wide. Within that stretch it comes nearest at 1.23 eV, where ε is −19 + 23i at 13° from c and 13 + 16i along b."]}, "run_times": {"this_property": ["r²SCAN single point with independent-particle optics (12 atoms, 240 k-points, 170 bands, k·p interpolation between the k-points): 67 s on 16 vCPUs (AMD EPYC)."]}}